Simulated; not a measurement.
{"formula": "P2Se5", "space_group": "P2_1/c", "property": "relaxed structure and ground state", "method": {"name": "vdW-DF-cx", "program": "VASP 6.6.1", "in_general": "The crystal is relaxed with density functional theory in VASP, a plane-wave PAW code, using vdW-DF-cx, a nonlocal van der Waals functional, with spin. DFT starts from a learned potential's guess (PET-MAD or PET-OMat) where that lies near the starting structure, and from the starting structure too where the guess goes far. A few collinear magnetic orders are tried wherever a moment survives, and the relaxation keeps the starting symmetry unless such an order lowers it. All this is at 0 K, for perfectly ordered crystals, without zero-point energy, spin–orbit coupling or a Hubbard U. VASP gives the energies, forces and stresses, and our own optimiser moves the atoms and the cell, with the stress corrected for the finite cutoff."}, "structure": {"cell": {"a": 6.877, "b": 19.879, "c": 5.531, "beta": 113.15}, "sites": [["P", "4e", 0.2234, 0.0453, 0.2957], ["P", "4e", 0.2298, 0.1657, 0.7511], ["Se", "4e", 0.0587, 0.6947, 0.1221], ["Se", "4e", 0.0702, 0.6077, 0.4363], ["Se", "4e", 0.2316, 0.0503, 0.7115], ["Se", "4e", 0.4871, 0.6942, 0.8501], ["Se", "4e", 0.4805, 0.606, 0.1526]], "relaxed_in": "vdW-DF-cx", "starting_structure": "a measured one from the Crystallography Open Database", "before_relaxation": {"space_group": "P2_1/c", "cell": {"a": 6.944, "b": 20.42, "c": 5.836, "beta": 114.15}, "sites": [["P", "4e", 0.2165, 0.0462, 0.2966], ["P", "4e", 0.2263, 0.1668, 0.6957], ["Se", "4e", 0.0584, 0.6918, 0.1571], ["Se", "4e", 0.0705, 0.6048, 0.4359], ["Se", "4e", 0.2267, 0.0569, 0.6822], ["Se", "4e", 0.495, 0.6908, 0.8925], ["Se", "4e", 0.4959, 0.6034, 0.1653]]}}, "values": {"volume_Å3_per_atom": 24.83, "density_g_per_cm3": 4.36, "formation_energy_eV_per_atom": 0.021, "band_gap_eV": 0.86, "least_direct_gap_eV": 0.88, "magnetic_order": "none"}, "measured": ["Measured at 295 K: a = 6.944 Å, b = 20.420 Å, c = 5.836 Å and β = 114.15° (Blachnik et al., Acta Crystallographica C, 1994; COD 2009739). The relaxed volume is 7.9% smaller. In the measured cell, the relaxed fractional coordinates put the farthest atom 0.32 Å from its measured place. One P atom's 3 nearest Se in the measured crystal lie at a mean of 2.25 Å, and in the relaxed one the same atoms lie at a mean of 2.30 Å. Either the calculation or the measurement may be at fault, since published coordinates are often much less sure than the cell."], "notes_on_the_results": {"notes": ["Relaxed P₂Se₅: space group P2_1/c, 28 atoms in the primitive cell, 24.83 Å³ per atom, 4.36 g/cm³", "Neighbours: P1 and P2 have 3 Se at 2.28 to 2.30 Å. Se1, Se2, Se4 and Se5 have 1 P at 2.29 to 2.30 Å and 1 Se at 2.43 to 2.44 Å (P–Se–Se 102 to 104°). Se3 has 2 P at 2.28 and 2.30 Å (98° apart).", "The strongest bonds, judged by their lengths, form separate P₂Se₅ groups, and the shortest contact between those is P–Se at 3.26 Å.", "Formation energy: 0.021 eV per atom, from black P (space group Cmce; measured enthalpies usually start from red P or else from white P, which lies higher) and trigonal Se (space group P3_121).", "Magnetism: no moments survive from a start with parallel spins.", "Band gap (vdW-DF-cx): 0.86 eV, indirect, from a point near k = (0.01, 0.05, 0.46) to a point near k = (0.06, 0, 0.41). At their nearest, the two edges' k-points lie 0.07 Å⁻¹ apart. The least direct gap is 0.88 eV, at a point near k = (0.02, 0, 0.45). Here k is in the reciprocal axes of the conventional cell."]}, "run_times": {"this_calculation": ["VASP, vdW-DF-cx single point (28 atoms, 9 k-points, spin-polarised, light settings): 2.6 min on 32 vCPUs (Intel Xeon).", "The learned potential PET-OMat, finite-difference Hessian to precondition DFT's relaxation, 4 runs (28 atoms): 10 to 15 s each on 4 vCPUs (AMD EPYC), summing to 49 s.", "VASP, vdW-DF-cx relaxation, 4 runs (28 atoms): from 4.7 min (10 k-points, 4 steps) to 8.4 min (9 k-points, 10 steps) on 32 vCPUs, summing to 23 min.", "VASP, vdW-DF-cx single point with band energies (28 atoms, 48 k-points, bands at 154 k-points): 9.4 min on 32 vCPUs (AMD EPYC).", "Together these used 19 vCPU-hours."]}}